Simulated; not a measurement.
{"fragment": "SiHI2", "formula": "SiHI2", "face": "Mo(321)", "about": "Part of a network of reactions for the thermal atomic layer deposition of Mo on itself. The slab was cut from the crystal at rev-vdW-DF2's lattice (a = 3.149 Å), and is 8.2 Å thick, with its lowest 45% of atoms held. It has narrow (110) terraces, between close-packed steps. In rev-vdW-DF2's tests of this slab with Cl, CO and an adatom, a finer k-mesh than the energies' moved an energy of adsorption by up to 0.02 eV (0.9%), a wider cell (where the site was the same) by 0.010 eV (0.5%), and more held layers by 0.007 eV (0.4%), where the percentages are of those energies' mean size.", "method": "Plane-wave PAW DFT. rev-vdW-DF2 made the structures and vibrations, from starts that learned potentials proposed, and r²SCAN+rVV10, optB88-vdW and RPBE are single points on those structures. optB88-vdW is close kin to rev-vdW-DF2, so their agreement shows little, and RPBE has no dispersion, so it binds large fragments too weakly. A star marks what is adsorbed. Each fragment is alone in its cell on a clean face, where a film that grows is crowded and rough. Energies are electronic, with no zero-point energy unless they say so. The slab is Mo66, with its lowest 30 atoms held, in a cell of 1.11 nm² by 27.5 Å, with a dipole correction. Its k-mesh is 2×2 shifted for structures and 3×3 for energies, which are extrapolated from a Gaussian smearing of 0.2 eV. Each energy had a search for lower electronic states. rev-vdW-DF2's also tested for a magnet, and the other methods have spin only where it found one. Free molecules and solids were relaxed in rev-vdW-DF2 too, in cells and meshes of their own, and each method has one cutoff for them and the slab. Atoms count as bonded within 1.22 times the sum of their covalent radii plus 0.1 Å, and hollows of different stacking aren't told apart. Wavenumbers are with the slab held still, so by the reduced mass the stretch of a bond to one of its atoms is too low, by up to about half where that atom is much the lighter.", "search": "The learned potential PET-MAD relaxed 112 starts, which were made by docking it at random sites. It then tried 64 changes to the lowest. Another learned potential relaxed 144 more starts. DFT relaxed 3 of the proposed structures.", "known_errors": ["Against 9 binding energies of H, O and small molecules on Ru, Rh and Ir, derived from measurements, the mean absolute error was 0.33 eV (29% of the mean size) in rev-vdW-DF2, 0.49 (43%) in r²SCAN+rVV10, 0.33 (29%) in optB88-vdW and 0.29 (25%) in RPBE. In rev-vdW-DF2, all of them were too strong. RPBE's error is mostly that of NH₃ and two alkanes, which it binds too weakly or not at all. In rev-vdW-DF2, 7 differences between them of over 0.2 eV (0.61 on average) were 25% off, and 100% had the right sign. So rev-vdW-DF2 missed our pass mark (0.2 eV and 25%, with differences under 50% off and 85% right in sign). Trends between faces are barely tested. No measured case had a halogen, a precursor or a large ligand, or was on Mo or a compound.", "A random 75 early fragments were searched again, about three times as hard and from another seed. In rev-vdW-DF2 that found a state over 0.1 eV lower (3% of a mean formation energy) in 6 of them, by at most 0.8 eV. The larger ones among them had had about 50 to 65 starts on PET-MAD, where later ones have 112."], "first_starts_that_became_something_else_on_PET-MAD": {"SiH* + 2 I*": 55, "H* + 2 I* + Si*": 45, "SiHI* + I*": 8, "SiI* + H* + I*": 2}, "outcome": "No minimum was found in which it stays whole. In rev-vdW-DF2 the lowest of its starts relaxed to SiH* + 2 I*.", "run_times": ["a search for a fragment's poses with the learned potential PET-MAD (70 atoms): 358 s on 16 vCPUs (AMD EPYC).", "relaxations with a learned potential, and not DFT (70 atoms): 20 s on one shared H100.", "rev-vdW-DF2 relaxation of a slab, 4 runs (66 to 70 atoms): 29 to 346 s each on 16 vCPUs (AMD EPYC).", "rev-vdW-DF2 single point on a slab, with a search for lower electronic states, 2 runs (66 atoms): 27 to 326 s each on 16 vCPUs (AMD EPYC).", "r²SCAN+rVV10 single point on a slab, with a search for lower electronic states (66 atoms): 185 s on 16 vCPUs (AMD EPYC).", "optB88-vdW single point on a slab, with a search for lower electronic states (66 atoms): 40 s on 16 vCPUs (AMD EPYC).", "RPBE single point on a slab, with a search for lower electronic states (66 atoms): 35 s on 16 vCPUs (AMD EPYC)."]}